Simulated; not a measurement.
{"material": "amorphous SiO₂/largely crystalline HfO₂ with an oxide layer of 50% Ba and 50% P", "family": "dipole layers between amorphous silica and largely crystalline hafnia", "design": {"dopant": "P", "codopant": "Ba", "share": 50}, "added_cations_1e14_per_cm2": {"Ba": 3.63, "P": 3.63}, "method": "Learned potentials made this structure. NEP89 quenched the two films, and PET-MAD relaxed them, and then, with every mass set to 25 u, melted the middle of the stack at 5000 K, held it at 3200 K for 4.5 ps, cooled it to 1400 K in 9 ps and then to 100 K, and relaxed it. r²SCAN at 500 eV (PAW, Γ point, dipole correction) then relaxed it for up to 12 steps, towards 0.12 eV/Å. Atoms tagged 0 stayed where the potentials put them, and those tagged 2 moved as one body. The undoped stacks' and crystalline oxides' values were calculated beforehand in the DFT code, with the same PAW files. A threshold shift is the vacuum step of a blank, which is the same stack with a layer of HfO₂, less this stack's. In trials with P alone, no chain of bonds joined the silica to the hafnia in 3 of 16 cells. The shift of such a cell is that of two separate faces with the oxide between them, and not of a bonded gate stack.", "check_against_measurements": "This method missed its check: for six elements, differences between mean shifts were 0.32 V off, where 0.25 was allowed and predicting no change gives 0.44. That supports a large change's direction, and not its size. The other quantities are unchecked. No measured shift was compared for Ba. No measured shift was compared for P.", "limits": "There is no silicon channel, gate metal or fixed charge, and the layer was put at the interface by hand. The potentials have no explicit long-range electrostatics. PET-MAD's energies favour large dipoles more than r²SCAN's do, so it probably exaggerates differences between layers. The slab's free faces can set its gap. The melt's height is fixed by an assumed volume for each oxide, which the added thickness mostly repeats.", "note": "This is one small glass. Its step scatters from glass to glass by 0.6 to 1.2 V, depending on the layer, so only the mean of many is a prediction. A state's shares are as the DFT code divides it among the atoms, and another division would give other shares.", "zero_of_the_shifts": "The blank only adds HfO₂ to HfO₂, which should shift nothing, yet its vacuum step lies 0.26 ± 0.05 V from that of the stack with no layer, for an unknown cause. So the zero of these shifts is unsure by about that much, and those from the blank were mostly more negative than the measured ones.", "threshold_shift_of_all_cells_V": {"mean": -0.84, "standard_error": 0.082, "cells": 128, "mean_from_the_stack_with_no_layer": -0.575}, "r2SCAN": {"vacuum_step_hafnia_less_silica_eV": -1.287, "slab_gap_eV": 4.012, "highest_filled_state_shares": {"O": 0.93, "Si": 0.0, "Hf": 0.05, "Ba": 0.02, "P": 0.0}, "lowest_empty_state_shares": {"O": 0.4, "Si": 0.0, "Hf": 0.6, "Ba": 0.0, "P": 0.0}, "threshold_shift_V": 0.233, "largest_force_left_eV_per_angstrom": 0.078, "dopants": {"Ba": {"effective_coordination_number": 5.44, "oxygen_bond_angstrom": 2.708, "share_of_its_oxygens_on_Si": 0.25, "share_of_its_oxygens_on_Hf": 0.45}, "P": {"effective_coordination_number": 3.87, "oxygen_bond_angstrom": 1.541, "share_of_its_oxygens_on_Si": 0.12, "share_of_its_oxygens_on_Hf": 0.5}}, "Si_O_Si_bridges": 46, "oxygens_on_one_Si": 4, "O_O_bonds": 0}, "structure_from_the_learned_potentials": {"cell_angstrom": [10.5, 10.5, 30.0], "elements": "O Si O O O Si Si Si Si O O Si O O Si O O Si O O O Si O O O O O Si Si Si O O O O O Si O Si O Si O O O Si Si O O O Si Si O O Si O Si O O O O O O Si O O Si O O O O O O Si Hf O O Hf O Hf O Hf O O Hf O Hf O O O O O Hf Hf Hf O O Hf O O O Hf O Hf O Hf O O O O Hf Hf Hf Hf O Hf O O O Hf O O O O O Hf O Hf O O O O Hf O O O O Hf O O O O O Hf O O O O Ba O Ba O O O P Ba Ba O P O P O O O O O O P", "tags": "0001011010000111101011011110001101000101110000011001111010000110010101112222112111222211111122212211222211112211122221122121221111122111212222111111111111111111111111", "positions_angstrom": [[9.705, 2.914, 5.246], [5.353, 4.503, 6.657], [2.316, 9.972, 5.771], [6.179, 3.622, 10.563], [0.91, 6.389, 7.587], [9.331, 6.254, 11.78], [6.716, 9.731, 10.734], [0.956, 6.766, 5.987], [1.718, 7.137, 11.581], [6.154, 0.969, 7.852], [7.594, 1.298, 5.684], [10.492, 2.656, 8.396], [0.578, 3.699, 7.301], [7.612, 8.688, 9.902], [4.922, 2.68, 10.984], [1.593, 7.305, 9.974], [2.057, 10.15, 10.299], [9.18, 1.547, 6.023], [5.356, 9.955, 9.932], [6.654, 5.392, 6.278], [1.107, 3.627, 11.649], [2.158, 10.028, 11.935], [1.204, 1.643, 8.774], [9.026, 9.773, 12.541], [6.443, 6.229, 9.971], [3.644, 0.116, 12.331], [9.23, 4.64, 11.981], [7.882, 5.614, 7.283], [3.874, 9.891, 6.307], [2.011, 6.292, 8.772], [0.268, 6.84, 12.223], [6.526, 9.031, 12.202], [5.508, 2.968, 6.14], [2.624, 5.833, 11.902], [10.183, 0.298, 5.673], [0.75, 9.684, 6.236], [4.953, 0.424, 5.605], [7.742, 7.153, 9.538], [9.308, 1.839, 7.621], [2.374, 4.445, 11.084], [10.038, 0.064, 10.123], [3.367, 2.008, 14.057], [0.666, 5.363, 5.164], [6.073, 1.426, 6.287], [3.725, 6.947, 6.47], [9.153, 5.271, 6.438], [5.13, 4.514, 8.278], [2.168, 4.84, 9.504], [10.035, 3.367, 11.343], [10.303, 4.247, 5.98], [4.221, 5.457, 6.012], [9.882, 3.324, 9.731], [0.912, 0.091, 9.24], [7.596, 0.581, 10.876], [6.322, 4.702, 9.381], [3.804, 10.355, 7.872], [9.514, 1.965, 11.975], [2.442, 7.147, 5.534], [4.506, 8.368, 6.233], [0.769, 9.697, 7.87], [0.193, 8.203, 5.77], [7.926, 8.672, 13.055], [7.618, 8.634, 14.591], [7.91, 7.113, 7.934], [4.909, 0.551, 8.821], [2.428, 8.409, 12.254], [7.689, 4.542, 8.504], [4.448, 1.815, 9.704], [3.37, 6.848, 8.066], [1.022, 0.119, 12.822], [9.084, 6.55, 10.209], [9.15, 0.472, 11.415], [0.918, 6.578, 24.397], [0.909, 2.576, 22.829], [0.918, 5.101, 23.013], [4.416, 1.324, 24.41], [9.671, 1.131, 20.939], [2.539, 10.271, 19.552], [2.667, 5.428, 24.829], [0.834, 2.239, 20.717], [0.601, 2.658, 16.421], [6.113, 9.016, 21.063], [6.165, 3.988, 23.303], [6.168, 0.176, 24.836], [0.914, 1.321, 24.409], [7.914, 10.355, 23.015], [9.768, 9.796, 17.287], [2.52, 3.753, 21.023], [2.753, 8.986, 21.191], [0.987, 8.808, 19.273], [6.275, 4.802, 19.431], [4.452, 2.23, 20.761], [7.916, 6.577, 24.4], [4.412, 7.825, 22.822], [0.916, 10.356, 23.008], [9.578, 4.959, 19.51], [2.664, 2.618, 24.784], [7.911, 2.578, 22.824], [0.399, 3.31, 18.947], [9.716, 10.125, 19.194], [6.168, 7.867, 24.777], [7.915, 1.326, 24.408], [4.417, 10.352, 23.021], [2.666, 3.986, 23.308], [9.721, 3.712, 21.178], [4.442, 0.735, 19.387], [2.606, 1.22, 21.019], [2.923, 6.467, 20.741], [6.165, 9.239, 23.305], [9.665, 9.242, 23.294], [6.328, 10.3, 19.389], [2.811, 4.952, 19.405], [7.859, 8.834, 19.123], [4.416, 6.572, 24.404], [2.659, 7.87, 24.774], [9.658, 2.622, 24.786], [7.911, 7.827, 22.815], [0.904, 7.478, 20.715], [0.96, 5.875, 19.404], [9.667, 5.432, 24.827], [4.415, 5.101, 23.014], [7.939, 3.627, 19.278], [9.666, 7.873, 24.765], [4.45, 7.717, 20.721], [4.412, 2.574, 22.824], [2.664, 9.238, 23.3], [6.159, 3.711, 21.182], [9.606, 6.42, 20.96], [7.936, 6.14, 19.085], [7.95, 0.889, 19.082], [7.919, 7.562, 20.667], [9.667, 0.178, 24.825], [6.166, 5.426, 24.828], [9.63, 8.903, 21.087], [3.023, 10.423, 17.434], [7.988, 2.237, 20.728], [2.661, 0.176, 24.828], [6.026, 6.448, 20.7], [7.915, 5.105, 23.012], [0.918, 7.827, 22.811], [6.163, 2.618, 24.779], [9.664, 3.99, 23.308], [6.255, 1.189, 20.96], [0.922, 0.859, 19.14], [4.238, 5.242, 15.868], [10.116, 4.873, 17.33], [4.973, 7.972, 14.241], [6.036, 6.898, 16.537], [4.175, 2.569, 16.482], [6.134, 4.508, 17.34], [5.3, 1.874, 12.358], [3.725, 8.348, 16.331], [4.334, 1.075, 13.372], [0.627, 0.351, 15.366], [8.496, 7.61, 16.741], [8.254, 7.103, 12.627], [5.198, 5.7, 16.927], [2.15, 4.244, 17.544], [0.671, 3.756, 17.429], [5.56, 9.886, 17.392], [4.04, 8.692, 18.887], [5.139, 0.26, 14.34], [4.447, 3.58, 19.26], [3.684, 3.604, 11.352], [4.507, 5.976, 18.385], [4.125, 9.315, 17.389]]}, "structure_after_r2SCAN": {"cell_angstrom": [10.5, 10.5, 30.0], "elements": "O Si O O O Si Si Si Si O O Si O O Si O O Si O O O Si O O O O O Si Si Si O O O O O Si O Si O Si O O O Si Si O O O Si Si O O Si O Si O O O O O O Si O O Si O O O O O O Si Hf O O Hf O Hf O Hf O O Hf O Hf O O O O O Hf Hf Hf O O Hf O O O Hf O Hf O Hf O O O O Hf Hf Hf Hf O Hf O O O Hf O O O O O Hf O Hf O O O O Hf O O O O Hf O O O O O Hf O O O O Ba O Ba O O O P Ba Ba O P O P O O O O O O P", "tags": "0001011010000111101011011110001101000101110000011001111010000110010101112222112111222211111122212211222211112211122221122121221111122111212222111111111111111111111111", "positions_angstrom": [[9.705, 2.914, 5.246], [5.353, 4.503, 6.657], [2.316, 9.972, 5.771], [6.191, 3.628, 10.545], [0.91, 6.389, 7.587], [9.323, 6.288, 11.79], [6.753, 9.769, 10.68], [0.956, 6.766, 5.987], [1.706, 7.157, 11.569], [6.154, 0.969, 7.852], [7.594, 1.298, 5.684], [10.492, 2.656, 8.396], [0.578, 3.699, 7.301], [7.633, 8.716, 9.852], [4.919, 2.705, 10.939], [1.58, 7.313, 9.963], [2.108, 10.177, 10.279], [9.18, 1.547, 6.023], [5.366, 9.969, 9.923], [6.654, 5.392, 6.278], [1.111, 3.652, 11.65], [2.184, 10.063, 11.919], [1.204, 1.643, 8.774], [9.048, 9.798, 12.493], [6.449, 6.244, 9.968], [3.685, 0.071, 12.386], [9.232, 4.67, 11.978], [7.882, 5.614, 7.283], [3.874, 9.891, 6.307], [2.011, 6.292, 8.772], [0.265, 6.862, 12.227], [6.544, 9.077, 12.135], [5.508, 2.968, 6.14], [2.623, 5.86, 11.885], [10.183, 0.298, 5.673], [0.75, 9.684, 6.236], [4.953, 0.424, 5.605], [7.749, 7.17, 9.532], [9.308, 1.839, 7.621], [2.377, 4.467, 11.079], [10.066, 0.073, 10.107], [3.334, 2.095, 13.933], [0.666, 5.363, 5.164], [6.073, 1.426, 6.287], [3.725, 6.947, 6.47], [9.153, 5.271, 6.438], [5.13, 4.514, 8.278], [2.158, 4.844, 9.498], [10.04, 3.403, 11.335], [10.303, 4.247, 5.98], [4.221, 5.457, 6.012], [9.893, 3.351, 9.721], [0.939, 0.092, 9.235], [7.63, 0.618, 10.814], [6.325, 4.717, 9.376], [3.804, 10.355, 7.872], [9.518, 1.998, 11.955], [2.442, 7.147, 5.534], [4.506, 8.368, 6.233], [0.769, 9.697, 7.87], [0.193, 8.203, 5.77], [7.92, 8.732, 13.012], [7.548, 8.794, 14.522], [7.91, 7.113, 7.934], [4.909, 0.551, 8.821], [2.397, 8.44, 12.234], [7.689, 4.542, 8.504], [4.431, 1.828, 9.674], [3.37, 6.848, 8.066], [1.041, 0.208, 12.757], [9.085, 6.574, 10.218], [9.175, 0.503, 11.386], [0.674, 7.022, 24.188], [0.666, 3.02, 22.62], [0.674, 5.545, 22.804], [4.172, 1.768, 24.2], [9.429, 1.571, 20.742], [2.298, 10.71, 19.346], [2.424, 5.872, 24.62], [0.601, 2.665, 20.521], [0.401, 3.042, 16.247], [5.864, 9.453, 20.861], [5.922, 4.432, 23.094], [5.924, 0.62, 24.626], [0.67, 1.765, 24.2], [7.67, 10.799, 22.806], [9.559, 10.182, 17.113], [2.287, 4.188, 20.814], [2.513, 9.422, 20.983], [0.756, 9.242, 19.076], [6.042, 5.234, 19.231], [4.2, 2.669, 20.553], [7.673, 7.021, 24.19], [4.169, 8.269, 22.612], [0.672, 10.8, 22.798], [9.358, 5.384, 19.314], [2.421, 3.062, 24.574], [7.667, 3.022, 22.614], [0.247, 3.766, 18.757], [9.465, 10.558, 18.995], [5.925, 8.311, 24.568], [7.672, 1.77, 24.198], [4.173, 10.796, 22.811], [2.422, 4.43, 23.098], [9.49, 4.145, 20.967], [4.194, 1.193, 19.171], [2.366, 1.643, 20.824], [2.688, 6.894, 20.512], [5.922, 9.683, 23.096], [9.421, 9.686, 23.084], [6.088, 10.735, 19.185], [2.557, 5.386, 19.173], [7.614, 9.264, 18.931], [4.173, 7.016, 24.195], [2.416, 8.314, 24.565], [9.415, 3.066, 24.576], [7.668, 8.271, 22.605], [0.676, 7.914, 20.506], [0.716, 6.34, 19.172], [9.423, 5.876, 24.618], [4.172, 5.545, 22.805], [7.704, 4.055, 19.074], [9.423, 8.317, 24.555], [4.203, 8.155, 20.523], [4.169, 3.018, 22.615], [2.421, 9.682, 23.09], [5.914, 4.147, 20.969], [9.376, 6.856, 20.755], [7.708, 6.556, 18.909], [7.704, 1.326, 18.873], [7.677, 7.993, 20.467], [9.424, 0.622, 24.616], [5.922, 5.87, 24.618], [9.387, 9.339, 20.878], [2.776, 10.843, 17.22], [7.745, 2.666, 20.519], [2.418, 0.62, 24.619], [5.771, 6.886, 20.475], [7.672, 5.549, 22.803], [0.674, 8.271, 22.601], [5.919, 3.062, 24.569], [9.42, 4.434, 23.099], [6.009, 1.623, 20.75], [0.679, 1.294, 18.939], [4.068, 5.698, 15.623], [9.86, 5.247, 17.121], [4.861, 8.217, 14.109], [5.864, 7.306, 16.416], [4.001, 2.987, 16.31], [5.884, 4.904, 17.15], [5.299, 1.884, 12.29], [3.512, 8.774, 16.13], [4.343, 1.145, 13.345], [0.532, 0.668, 15.264], [8.409, 7.903, 16.635], [8.258, 7.154, 12.634], [4.985, 6.123, 16.734], [1.918, 4.718, 17.279], [0.459, 4.172, 17.216], [5.312, 10.34, 17.208], [3.795, 9.126, 18.682], [5.181, 0.438, 14.352], [4.196, 4.011, 19.047], [3.701, 3.646, 11.32], [4.24, 6.392, 18.158], [3.894, 9.745, 17.183]]}, "run_times": ["melt and quench of 2 cells with the learned potential PET-MAD, 64 runs (166 atoms): 2,567 to 7,205 s each on 4 vCPUs (AMD EPYC, Intel Xeon).", "r²SCAN relaxation, 128 runs (166 atoms): 124 to 1,775 s each on 16 vCPUs (AMD EPYC, Intel Xeon).", "HSE06 single point, 4 runs (166 atoms): 391 to 830 s each on 16 vCPUs (AMD EPYC)."]}